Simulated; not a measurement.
{"formula": "MnPd2As", "space_group": "Fm-3m", "property": "magnetic ground state among collinear orders", "method": {"name": "r²SCAN", "program": "dft", "known_error": "On metals of V to Ni other than oxides and halides in our tests, it told rightly whether a magnet has a net moment or is an antiferromagnet in 82 of 96, made strong magnets' net moments 14% too large on average, and gave moments to 13 of 22 that have no magnetic order. Its competing phases and elements may have used one too. Put on one zero, their energies agreed within 0.13 meV per atom in nine of ten, but about one magnetic run in fifty ended in another state."}, "notes": ["The moments are spins alone, and a site's is that within a sphere whose radius is about 0.4 of its atom's shortest bond.", "Moments that are too large can reverse the polarisation's sign, as they do in iron.", "In our tests r²SCAN made most magnetic metals' net moments too large, a few by over half. A weak moment can be several times too large, and even a large one may not be real."], "caution": "Some of these results are doubtful; see the notes after them.", "structure": {"cell": {"a": 6.254}, "sites": [["Mn", "4a", 0, 0, 0], ["Pd", "8c", 0.25, 0.25, 0.25], ["As", "4b", 0.5, 0.5, 0.5]], "relaxed_in": "r²SCAN", "starting_structure": "a calculated one from the Materials Project"}, "values": {"magnetic_order": "ferromagnetic", "kind_of_order_is_decided_in_this_method": true, "net_moment_μB_per_formula_unit": 4.38, "magnetisation_T": 0.84, "site_moments_μB": {"Mn": 4.18, "Pd": 0.07, "As": -0.06}, "spin_polarisation_at_fermi_level_percent": -5, "list_of_orders": [{"order": "parallel spins", "energy_meV_per_magnetic_atom": 0}, {"order": "spins opposed in 1/4 of the Mn–Mn pairs at 4.42 Å and half at 6.25 Å", "energy_meV_per_magnetic_atom": 26}, {"order": "spins opposed in 2/3 of the Mn–Mn pairs at 4.42 Å and none at 6.25 Å", "energy_meV_per_magnetic_atom": 52}, {"order": "spins opposed in 2/3 of the Mn–Mn pairs at 4.42 Å and 1/3 at 6.25 Å", "energy_meV_per_magnetic_atom": 58}]}, "ground_state": {"method": "r²SCAN", "program": "dft", "energy_above_hull_meV_per_atom": 105}, "notes_on_the_results": {"notes": ["By their coarse meshes of k-points, the list's energies can be several meV off.", "The polarisation is averaged over about 0.1 eV, and is negative since it favours the minority spin.", "In a separate calculation of its elastic constants at 0 K, a strain lowered the structure's energy, so it came out mechanically unstable. These values are for it undistorted.", "This is the lowest state found from five collinear starts. The list's distances and energies, per Mn, are from rougher runs with fewer k-points, on the structure relaxed from parallel spins. With the two compared states relaxed and with the full k-points, the best other state of short period lies 41 meV per Mn higher. An order that turns over less often, as with two layers up and two down, lies closer to parallel spins, at +25 meV per Mn with the full k-points, but isn't counted as the best other state. The list leaves out further states, from +58 up."]}}